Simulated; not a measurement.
{"formula": "BaSc2O4", "space_group": "Fd-3m", "property": "elastic stiffness", "method": {"name": "r²SCAN, from the stresses under strains of about 1% with the atoms relaxed, at 0 K", "program": "dft", "known_error": "In our tests of r²SCAN on semiconductors and insulators without moments, the bulk modulus was typically 6% from the measured one (167 crystals), and the shear modulus 4%, mostly too high (57)."}, "notes": ["The constants are the independent ones, in Voigt's notation.", "The first three moduli are a polycrystal's, as Hill's means of Reuss's and Voigt's bounds, and they give the sound speeds and the Debye temperature. The hydrostatic bulk modulus is a single crystal's, in the limit of zero pressure. The minimum conductivity is Cahill's estimate of what vibrations alone would carry in the same solid fully disordered, at high temperature, and isn't the crystal's.", "An elastically stable crystal can still have unstable vibrations.", "The remaining notes are on the crystal's structure and ground state.", "The gap in r²SCAN is typically 20 to 30% too narrow, by our tests."], "caution": "Some of these results are doubtful; see the notes after them.", "values": {"bulk_modulus_GPa": 130, "shear_modulus_GPa": 32.7, "young_modulus_GPa": 90.6, "poisson_ratio": 0.38, "elastically_stable": true, "elastic_constants_GPa": {"C11": 152, "C12": 120, "C44": 52.8}, "density_g_per_cm3": 4.59, "hydrostatic_bulk_modulus_GPa": 130, "bulk_modulus_bounds_GPa": [130, 130], "shear_modulus_bounds_GPa": [27.4, 38.0], "universal_anisotropy_index": 1.9, "bulk_over_shear_modulus": 3.98, "young_moduli_along_x_y_z_GPa": [45.8, 45.8, 45.8], "linear_compressibilities_along_x_y_z_per_TPa": [2.56, 2.56, 2.56], "longitudinal_sound_speed_km_per_s": 6.15, "transverse_sound_speed_km_per_s": 2.67, "mean_sound_speed_km_per_s": 3.01, "debye_temperature_K": 364, "minimum_lattice_thermal_conductivity_W_per_m_K": 1.0}, "structure": {"origin_choice": 2, "cell": {"a": 9.443}, "sites": [["Ba", "8a", 0.125, 0.125, 0.125], ["Sc", "16d", 0.5, 0.5, 0.5], ["O", "32e", 0.2736, 0.2736, 0.2736]], "relaxed_in": "r²SCAN", "starting_structure": "a guess, made by putting other elements into a known structure and scaling its cell"}, "ground_state": {"method": "r²SCAN", "program": "dft", "energy_above_hull_meV_per_atom": 116, "magnetic_order": "none"}, "notes_on_the_results": {"notes": ["The crystal is so anisotropic that its polycrystal's shear modulus, and what follows from that, is only a rough guide.", "The remaining notes are on the crystal's structure and ground state.", "The crystal lies 116 meV per atom above another structure of this formula, a measured one (COD 1001251) in space group C2/c."]}, "run_times": {"this_property": ["r²SCAN relaxation in a fixed cell for the elastic constants, 2 runs (14 atoms, 5×5×5 k-mesh, 4 steps): 11 s each on 16 vCPUs (AMD EPYC).", "r²SCAN relaxation in a fixed cell for the elastic constants (14 atoms, 5×5×5 k-mesh, 1 step): 8 s on 4 vCPUs (AMD EPYC).", "Together these used 6.4 vCPU-minutes."]}}